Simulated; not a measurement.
{"formula": "Zr6PdAl", "space_group": "I4/mmm", "property": "electric field gradients and quadrupole couplings", "method": {"name": "r²SCAN", "program": "our DFT code", "known_error": "In our tests on 74 crystals, 83 quadrupole couplings of various elements lay typically 10% from the measured ones, and within 25% four times in five, though small ones can be far off."}, "notes": ["The gradients are for atoms at rest. Vzz is the tensor's principal value of largest size. A coupling is the size of eQVzz/h, for the isotope's tabulated quadrupole moment Q (Stone, IAEA, INDC(NDS)-0833, 2021). A site's number counts its element's sites in the structure's order.", "The gradient at Pd is what is left of large parts that cancel. In our repeats of gradients over 0.3 × 10²¹ V/m² that passed our other checks, our DFT code's and VASP's sizes differed by over a quarter at 3 of 36 sites of Pd and 12 of 55 of Pt."], "caution": "Some of these results are doubtful; see the notes after them.", "structure": {"cell": {"a": 4.472, "c": 16.962}, "sites": [["Zr", "4e", 0, 0, 0.2494], ["Zr", "8g", 0, 0.5, 0.1152], ["Pd", "2a", 0, 0, 0], ["Al", "2b", 0, 0, 0.5]], "relaxed_in": "r²SCAN", "starting_structure": "a calculated one from the Alexandria database"}, "values": {"sites": {"Zr1": {"Vzz_1e21_V_per_m2": -2.85, "asymmetry": 0.0, "isotope": "91Zr", "quadrupole_coupling_size_MHz": 12.1, "highest_NQR_line_MHz": 3.64}, "Zr2": {"Vzz_1e21_V_per_m2": 0.78, "asymmetry": 0.39, "isotope": "91Zr", "quadrupole_coupling_size_MHz": 3.34, "highest_NQR_line_MHz": 0.974}, "Pd": {"Vzz_1e21_V_per_m2": -0.03}, "Al": {"Vzz_1e21_V_per_m2": -2.06, "asymmetry": 0.0, "Vzz_axis": "along c", "isotope": "27Al", "quadrupole_coupling_size_MHz": 7.32, "highest_NQR_line_MHz": 2.2}}}, "ground_state": {"method": "r²SCAN", "program": "our DFT code", "energy_above_hull_meV_per_atom": 88, "magnetic_order": "none"}, "notes_on_the_results": {"notes": ["By Löwdin's projections, Al's p orbital along the axis of Vzz holds 0.90 electrons, and the two across it 0.83 each on average. These counts move charge from anions to cations, so they compare only between sites with like neighbours, and to about 0.03 electron. In our tests an imbalance of under 0.2 electron followed the gradient poorly.", "At Zr1, Zr2 and Pd, a coarser mesh of k-points may change the gradient by up to a quarter, or by 0.04 × 10²¹ V/m² where it is small.", "At Pd the asymmetry comes out as 0.00, and 105Pd's coupling and highest NQR line as 0.45 and 0.135 MHz. Only Vzz is given as a value, and it shows only that the gradient is near zero, since in a metal so small a one may be mostly the k-mesh's noise."]}, "run_times": {"this_property": ["Our DFT code, r²SCAN single point with electric field gradients (8 atoms, 2,352 k-points): 12 s on 16 vCPUs (AMD EPYC).", "Our DFT code, r²SCAN single point with electric field gradients (8 atoms, 1,125 k-points): 14 s on 4 vCPUs (AMD EPYC).", "Our DFT code, r²SCAN single point (8 atoms, 512 k-points): 21 s on 4 vCPUs (AMD EPYC).", "Together these used 5.5 vCPU-minutes."]}}